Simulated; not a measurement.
{"formula": "K2ZnI2Br2", "space_group": "Ama2", "property": "relaxed structure and formation energy", "method": {"name": "r²SCAN+rVV10", "program": "dft"}, "notes": ["The values with spin–orbit coupling rest on a further run, with no atom moved. All the others leave it out.", "The hull is built from a list of measured and predicted phases of these elements, in the same method. Most of those were relaxed by a learned potential and then loosely by DFT, which in a few left the potential's cell as it was.", "A label such as K1 counts that element's sites, in the structure's order.", "The formation energy is relative to bcc K, hcp Zn, solid I₂ and solid Br₂.", "Our list of phases has no other structure of this formula, so none was compared.", "The gap of a halide in r²SCAN+rVV10 is typically 25 to 35% too narrow, by our tests.", "With spin–orbit coupling a gap in r²SCAN+rVV10 is usually too narrow, so it needn't be nearer the real one than the gap without."], "values": {"formation_energy_eV_per_atom": -1.44, "energy_above_hull_meV_per_atom": 0, "cohesive_energy_eV_per_atom": 2.78, "band_gap_eV": 4.23, "gap_is_direct": true, "least_direct_gap_eV": 4.23, "density_g_per_cm3": 3.71, "volume_Å3_per_atom": 35.6, "magnetic_order": "none", "formation_energy_with_spin_orbit_eV_per_atom": -1.431, "band_gap_with_spin_orbit_eV": 3.97, "least_direct_gap_with_spin_orbit_eV": 3.97, "dimensions_of_bonding": 3, "is_polar": true, "nearest_neighbours_Å": {"Zn–Br": 2.42, "Zn–I": 2.61, "K–Br": 3.19}, "neighbours": {"K1": "4 Br (2 at 3.27 and 2 at 3.44 Å) and 4 I (2 at 3.55 and 2 at 3.75 Å)", "K2": "3 Br (1 at 3.19, 1 at 3.34 and 1 at 3.53 Å) and 4 I (2 at 3.58 and 2 at 3.73 Å) [distorted KBr₃I₄ pentagonal bipyramid]", "Zn": "2 Br at 2.42 and 2.43 Å and 2 I at 2.61 Å [ZnBr₂I₂ tetrahedron]", "I": "1 Zn at 2.61 Å and 4 K at 3.55 to 3.75 Å", "Br1": "1 Zn at 2.42 Å and 3 K (1 at 3.19 and 2 at 3.27 Å)", "Br2": "1 Zn at 2.43 Å and 4 K (1 at 3.34, 2 at 3.44 and 1 at 3.53 Å)"}, "lowest_mixture_of_other_formulas": [{"formula": "K2ZnBr4", "space_group": "P2_1", "share_of_atoms": 0.5, "formation_energy_eV_per_atom": -1.598, "structure_is_from": "the Materials Project"}, {"formula": "K2ZnI4", "space_group": "P2_1", "share_of_atoms": 0.5, "formation_energy_eV_per_atom": -1.269, "structure_is_by_analogy": true}], "energy_above_that_mixture_meV_per_atom": -7}, "structure": {"cell": {"a": 11.129, "b": 11.081, "c": 8.082}, "sites": [["K", "4a", 0, 0, 0], ["K", "4b", 0.25, 0.1841, 0.452], ["Zn", "4b", 0.25, 0.2811, 0.9508], ["I", "8c", 0.058, 0.2999, 0.1336], ["Br", "4b", 0.25, 0.0836, 0.8221], ["Br", "4b", 0.25, 0.43, 0.7306]], "relaxed_in": "r²SCAN+rVV10", "before_relaxation": {"source": "a guess, made by putting other elements into a structure that a learned potential had relaxed, and scaling its cell", "space_group": "Ama2", "cell": {"a": 11.591, "b": 11.729, "c": 8.448}, "sites": [["K", "4a", 0, 0, 0], ["K", "4b", 0.25, 0.1762, 0.4693], ["Zn", "4b", 0.25, 0.279, 0.9695], ["I", "8c", 0.0542, 0.2823, 0.1634], ["Br", "4b", 0.25, 0.0767, 0.8276], ["Br", "4b", 0.25, 0.4346, 0.7457]]}}, "notes_on_the_results": {"notes": ["DFT reaches this structure both by itself and after a learned potential has taken the relaxation's first steps. No distortion of lower symmetry was looked for, except any that an order of spins or orbitals brings, so the crystal may be unstable against one.", "No moments survive from a start with parallel spins.", "The band gap is direct, at Γ. The valence bands are as high at a point near k = (0, 0.68, 0), to within 0.01 eV. Here k is in the reciprocal axes of the conventional cell."], "on_the_method": {"known_error": "On compounds with a large volume per atom in our tests, it missed measured formation enthalpies by 0.06 eV per atom and volumes by 1.7% on average. Its competing phases and elements may have used any of our builds. Put on one zero, their energies agreed within 0.13 meV per atom in nine of ten, but about one magnetic run in fifty ended in another state."}}, "run_times": {"relaxation_and_ground_state": ["The learned potential PET-MAD, first guess at the structure, which DFT may not use (14 atoms): 8 s on 4 vCPUs (Intel Xeon).", "r²SCAN+rVV10 single point, 3 runs (14 atoms): from 14 s (16 k-points) to 31 s (18 k-points, spin-polarised) on 4 vCPUs (Intel Xeon), summing to 74 s.", "r²SCAN+rVV10 relaxation, 3 runs (14 atoms): from 11 s (16 k-points, 5 steps) to 21 s (18 k-points, 6 steps) on 16 vCPUs (Intel Xeon), summing to 51 s.", "r²SCAN+rVV10 single point with band energies (14 atoms, 18 k-points, bands at 43 k-points): 13 s on 16 vCPUs (Intel Xeon).", "r²SCAN+rVV10 single point with band energies (14 atoms, 18 k-points, bands at 11 k-points): 39 s on 4 vCPUs (Intel Xeon).", "r²SCAN+rVV10+SOC single point with band energies, 2 runs (14 atoms, 16 k-points): 37 s (with a search for the band edges over many further k-points) and 44 s (bands at 11 k-points) on 16 vCPUs (Intel Xeon).", "Together these used 47 vCPU-minutes."]}}